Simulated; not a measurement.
{"formula": "K2In2SnO6", "space_group": "C2/m", "property": "spin–orbit splittings at the band edges", "method": {"name": "r²SCAN with spin–orbit coupling", "program": "dft", "known_error": "In our tests on 11 semiconductors with no atom heavier than tellurium, r²SCAN's split-off energies were typically 5% under the measured ones (in Carrier and Wei, arXiv:cond-mat/0403409), while its gaps are usually too narrow, and its spin splittings have had only one test against measurement (Sakano et al., arXiv:1205.3005)."}, "notes": ["The bands, and so the gap, were made self-consistent with spin–orbit coupling, with no atom moved.", "The crystal has an inversion, which with time reversal keeps every level twofold, so no band's spins are split.", "Coordinates of k are in the reciprocal axes of the conventional cell.", "The remaining notes are on the crystal's structure and ground state.", "The gap in r²SCAN is typically 20 to 30% too narrow, by our tests."], "values": {"r²SCAN_gap_without_the_coupling_eV": 2.91, "r²SCAN_gap_with_the_coupling_eV": 2.91, "valence_top_at": "near k = (0.27, 1, −0.23)", "conduction_bottom_at": "Γ", "valence_spin_splitting_meV": 0, "valence_spin_splitting_coefficient_α_eV_Å": 0, "conduction_spin_splitting_meV": 0, "conduction_spin_splitting_coefficient_α_eV_Å": 0}, "structure": {"cell": {"a": 5.625, "b": 9.681, "c": 6.549, "beta": 107.15}, "sites": [["K", "4g", 0, 0.17, 0], ["In", "4h", 0, 0.3347, 0.5], ["Sn", "2c", 0, 0, 0.5], ["O", "4i", 0.2563, 0, 0.3254], ["O", "8j", 0.218, 0.1615, 0.6756]], "relaxed_in": "r²SCAN", "starting_structure": "a calculated one from the Alexandria database"}, "ground_state": {"method": "r²SCAN", "program": "dft", "energy_above_hull_meV_per_atom": 0, "magnetic_order": "none"}, "notes_on_the_results": {"notes": ["Without the coupling, neither edge is a threefold level that lies clear of the other bands, so no split-off energy is given."]}, "run_times": {"this_property": ["r²SCAN+SOC single point with band energies (11 atoms, 63 k-points, with a search for the band edges over many further k-points): 19 s on 16 vCPUs (AMD EPYC)."]}}